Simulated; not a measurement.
{"formula": "Rb3Y3NpS8", "space_group": "R-3m", "property": "a calculation that gave no result", "of": {"calculation": "the phonons' Boltzmann equation", "settings": {"functional": "r2SCAN", "temperature": 300, "grain": 100}}, "method": {"name": "the phonons' Boltzmann equation, for the crystal as relaxed in r²SCAN+rVV10", "program": "dft"}, "notes": ["The remaining notes are on the crystal's structure and ground state.", "A partly filled 5f shell has several states in r²SCAN, and a calculation can end in one that is up to 0.1 eV per atom above the lowest, with another gap and another ranking of the magnetic orders.", "The ground state's moments on neptunium are the spins alone, without the orbital moments that spin–orbit coupling brings. The real moments on neptunium, and their order, may be quite different, or they may vanish.", "r²SCAN puts the filled 5f levels of neptunium too high and the empty ones too low, so the real gap may be much wider than r²SCAN's.", "r²SCAN+rVV10 can choose the wrong magnetic order, or give one to a crystal that really has none."], "structure": {"cell": {"a": 8.019, "c": 23.194}, "sites": [["Rb", "9d", 0.5, 0, 0.5], ["Y", "9e", 0.5, 0, 0], ["Np", "3a", 0, 0, 0], ["S", "6c", 0, 0, 0.2694], ["S", "18h", 0.1642, 0.8358, 0.0634]], "relaxed_in": "r²SCAN+rVV10", "starting_structure": "a calculated one from the Alexandria database"}, "ground_state": {"method": "r²SCAN+rVV10", "program": "dft", "energy_above_hull_meV_per_atom": 18, "magnetic_order": "antiferromagnetic"}, "notes_on_the_results": {"notes": ["The conductivity isn't settled, since in 1 of the first 2 pairs of displaced supercells the electrons settled with other magnetic moments than the crystal's at rest.", "The remaining notes are on the crystal's structure and ground state.", "The spins lie 8.0 Å or more apart and hardly couple, so they would be paramagnetic at all but the lowest temperatures."]}, "run_times": {"this_calculation": ["Drawing of randomly displaced supercells: 2 s on 4 vCPUs (AMD EPYC).", "r²SCAN+rVV10 single point, with its SCF unconverged, 4 runs (spin-polarised): from 14 min (90 atoms, 4 k-points) to 86 min (150 atoms, 2 k-points) on 16 vCPUs, summing to 2.5 h.", "r²SCAN+rVV10 single point, 4 runs (spin-polarised): from 53 min (90 atoms, 4 k-points) to 97 min (150 atoms, 2 k-points) on 32 vCPUs (Intel Xeon), summing to 4.9 h.", "Together these used 198 vCPU-hours."]}}